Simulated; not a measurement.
{"formula": "MgPdZn6", "space_group": "C2/m", "property": "orbital make-up of the electronic states", "method": {"name": "r²SCAN, with Löwdin's projections of the states", "program": "our DFT code", "known_error": "In our tests on 61 crystals, our DFT code and VASP agreed within 0.05 eV on a centre and 1 point on a share nine times in ten, but another choice of orbitals often changes a share by 10 to 60% of itself, and typically moves a centre by 0.1 eV, or by 0.3 for an early metal's d and 0.7 for a metal's p."}, "notes": ["Our DFT code projects the states on free atoms' orbitals, made orthogonal by Löwdin's method, and our own script averages over energy, so counts and shares are approximate.", "A shell's centre is the mean energy of the middle 80% of its filled states, over all its element's atoms, and its marks are the means around their 10% and 90% points. Its count includes its share of the bonds, so a formally empty shell has one too.", "In our tests against measurement (in arXiv:1505.05245 and arXiv:2007.11150), r²SCAN put the d states of Zn and Cd 1.6 to 3.2 eV too high.", "Energies are from the Fermi level, and states are counted down to −12 eV, or −17 for Zn 3d. A shell may have gaps between its marks, so its centre is a mean and needn't be a level. Weight in a distant band can pull a mark far out, and the centre too.", "Densities of states are of both spins, and are converged to about 5%, except beside narrow peaks and in dips. Those at the Fermi level are averaged over about 0.1 eV, so beside a steep edge they take in its tail."], "caution": "Some of these results are doubtful; see the notes after them.", "values": {"filled_shells": {"Pd 4d": {"electrons_per_atom": 9.6, "centre_eV": -3.49, "lower_mark_eV": -5.1, "upper_mark_eV": -2.2}, "Zn 3d": {"electrons_per_atom": 10.0, "centre_eV": -7.82, "lower_mark_eV": -8.4, "upper_mark_eV": -7.3}}, "states_at_the_fermi_level_per_eV_per_atom": 0.24, "mean_states_per_eV_per_atom_in_ranges_from_the_fermi_level": {"−1.5 to 0 eV": 0.27, "−0.3 to 0 eV": 0.24, "0 to 0.3 eV": 0.25, "0 to 1.5 eV": 0.27}, "shares_at_the_fermi_level_percent": {"Pd 4d": 7, "Zn 3d": 2, "the rest": 91}, "states_at_the_fermi_level_per_eV_per_atom_of_its_element": {"Pd 4d": 0.14, "Zn 3d": 0.005}}, "structure": {"cell": {"a": 5.105, "b": 8.671, "c": 5.588, "beta": 99.39}, "sites": [["Mg", "2a", 0, 0, 0], ["Pd", "2c", 0, 0, 0.5], ["Zn", "4i", 0.4944, 0, 0.7379], ["Zn", "8j", 0.2447, 0.249, 0.7376]], "relaxed_in": "r²SCAN", "starting_structure": "a calculated one from the Alexandria database"}, "ground_state": {"method": "r²SCAN", "program": "our DFT code", "energy_above_hull_meV_per_atom": 108, "magnetic_order": "none"}, "notes_on_the_results": {"notes": ["Within 1.5 eV of the Fermi level the density of states, per eV and atom and averaged over about 0.1 eV, is highest (0.34) at −0.95 eV. Within 1.5 eV of the Fermi level it is lowest (0.21) at −0.35 eV.", "The rest of the states lies in shells that aren't named, such as most elements' outer s, or in no orbital, as between the atoms. At the Fermi level it is so large that the named shells are a poor description. Most metals' empty p shells aren't projected on, so their neighbours' counts and shares take in part of that weight."]}, "run_times": {"this_property": ["Our DFT code, r²SCAN single point with density of states (8 atoms, 448 k-points, 2,700-point k-mesh for the density of states): 34 s on 16 vCPUs (Intel Xeon)."]}}